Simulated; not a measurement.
{"formula": "Ta3N5", "space_group": "Cmcm", "property": "the band gap in LAK, TASK, mTASK or HLE17, semilocal stand-ins for a hybrid", "method": {"name": "a meta-GGA made for gaps, starting from the crystal as relaxed in r²SCAN", "program": "VASP 6.6.1", "settings": {"functional": "TASK"}, "run_in": "TASK", "in_general": "Each meta-GGA is self-consistent on the ground state's structure and magnetic order, without spin–orbit coupling. In our tests against measured gaps, mean errors for s–p semiconductors and wide-gap insulators were: TASK +0.1 and −0.5 eV, mTASK +0.4 and +0.5, LAK −0.2 and −2.4, HLE17 −0.3 and −1.7, and r²SCAN −0.6 and −2.5. All were low for oxides with empty d shells, and TASK averaged −0.7 in oxides and fluorides. VASP gives the levels, and our own scripts find the band edges. Any check in GPAW calls Libxc through a wrapper of our own for LAK and HLE17, and makes some of its PAW files afresh."}, "structure": {"cell": {"a": 3.873, "b": 10.261, "c": 10.296}, "sites": [["Ta", "4c", 0, 0.1968, 0.25], ["Ta", "8f", 0, 0.1333, 0.56], ["N", "4c", 0, 0.763, 0.25], ["N", "8f", 0, 0.047, 0.1188], ["N", "8f", 0, 0.3079, 0.0741]], "relaxed_in": "r²SCAN", "starting_structure": "a measured one from the Crystallography Open Database"}, "values": {"band_gap_in_TASK_in_eV": 1.99, "excess_of_the_least_direct_gap_over_the_band_gap_in_TASK_in_eV": 0.23}, "notes_on_the_results": {"notes": ["Band gap in TASK, by VASP, on the structure that r²SCAN gave: 1.99 eV, indirect, from a point near k = (0.29, 0, 0) to the zone-boundary point k = (0, 1, 0). The least direct gap is 2.22 eV, at a point near k = (0, 0.35, 0). Here k is in the reciprocal axes of the conventional cell.", "Band gap in r²SCAN itself, by our DFT code in the ground state: 1.60 eV, indirect, from a point near k = (0.29, 0, 0) to the zone-boundary point k = (0, 1, 0)."]}, "run_times": {"this_calculation": ["VASP, TASK ground state and band-edge search (16 atoms, 48 k-points): 4.6 min on 16 vCPUs (AMD EPYC)."]}}